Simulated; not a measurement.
{"formula": "Sr(BF4)2", "space_group": "P-3m1", "property": "dielectric response", "method": {"name": "r²SCAN perturbation theory for the field, and r²SCAN+rVV10 finite displacements for the vibrations, at 0 K", "program": "dft", "known_error": "In our tests against measurements, in r²SCAN, electronic permittivities of main-group and closed-shell compounds were typically 4% too high (65 crystals), and static ones under 20 were 4% off (85, mostly measured at room temperature)."}, "notes": ["The indices and the reflectance, at normal incidence, hold well below the gap and above the vibrations, and the polarisability is by Clausius and Mossotti's relation. A single permittivity is a mean over directions, and the single index and the reflectance follow from the mean electronic permittivity. The principal indices are listed lowest first, and the birefringence is their spread.", "Tensors have x along a and y in the plane of a and b, and a Born tensor is that of the atom at its site's listed position, with a row for each direction of the field. An element's sites are numbered in the structure's order.", "The listed frequencies are harmonic, at Γ and transverse, with each degenerate set given once. Stability away from Γ wasn't calculated.", "The remaining notes are on the crystal's structure and ground state.", "The gap of a halide in r²SCAN+rVV10 is typically 25 to 35% too narrow, by our tests."], "caution": "The crystal's structure or ground state is in some doubt; see the notes after the results.", "structure": {"cell": {"a": 5.799, "c": 4.705}, "sites": [["Sr", "1a", 0, 0, 0], ["B", "2d", "1/3", "2/3", 0.3863], ["F", "2d", "1/3", "2/3", 0.6772], ["F", "6i", 0.2019, 0.7981, 0.2799]], "relaxed_in": "r²SCAN+rVV10", "starting_structure": "a calculated one from the Alexandria database"}, "values": {"static_permittivity": 4.45, "electronic_permittivity": 1.9, "ionic_permittivity": 2.56, "refractive_index": 1.38, "principal_refractive_indices": [1.368, 1.381, 1.381], "birefringence": 0.013, "reflectance_below_the_gap": 0.025, "electronic_polarisability_Å3_per_formula_unit": 7.53, "static_permittivity_tensor": [[4.66, 0, 0], [0, 4.66, 0], [0, 0, 4.04]], "electronic_permittivity_tensor": [[1.91, 0, 0], [0, 1.91, 0], [0, 0, 1.87]], "born_charges_e": [{"site": "Sr", "mean": 2.54, "tensor": [[2.61, 0, 0], [0, 2.61, 0], [0, 0, 2.39]]}, {"site": "B", "mean": 2.43, "tensor": [[2.48, 0, 0], [0, 2.48, 0], [0, 0, 2.32]]}, {"site": "F1", "mean": -0.83, "tensor": [[-0.62, 0, 0], [0, -0.62, 0], [0, 0, -1.24]]}, {"site": "F2", "mean": -0.96, "tensor": [[-1.29, 0.4, -0.37], [0.4, -0.82, 0.21], [-0.33, 0.19, -0.76]]}], "infrared_active_frequencies_cm-1": [121, 151, 166, 364, 504, 527, 785, 993, 1144], "permittivity_that_each_adds": [0.21, 0.59, 1.24, 0.01, 0.01, 0.0, 0.01, 0.38, 0.12], "other_optical_frequencies_cm-1": [73, 88, 131, 132, 163, 332, 513, 545, 794, 997, 1114], "highest_polar_longitudinal_frequency_cm-1": 1248}, "ground_state": {"method": "r²SCAN+rVV10", "program": "dft", "energy_above_hull_meV_per_atom": 42, "magnetic_order": "none"}, "notes_on_the_results": {"notes": ["Of the 2.56 that the ions add to the mean permittivity, 1.24 comes from the vibration at 166 cm⁻¹ (kinetic energy 57% Sr and 41% F), 0.59 from that at 151 cm⁻¹ (66% Sr and 31% F) and 0.38 from that at 993 cm⁻¹ (81% B and 19% F). The lowest vibration that adds 0.1 or more is at 121 cm⁻¹ (92% F), and adds 0.21. The polar vibrations' mean frequency, weighted by what each adds and taken over inverse squares, is 173 cm⁻¹.", "The lowest optical vibration's kinetic energy is 100% F, and the highest one's 78% B and 22% F.", "The structure's symmetry forbids piezoelectricity.", "The remaining notes are on the crystal's structure and ground state.", "The crystal's relaxation moved far from the starting structure.", "The crystal lies 42 meV per atom above another structure of this formula, one built by analogy with a form of BaB₂F₈, in space group C2/m.", "Another structure of this formula, in space group Pbca, lies 38 meV per atom below the crystal."]}, "run_times": {"this_property": ["r²SCAN+rVV10 finite-difference Γ-point phonons with their ground state (11 atoms, 80 k-points): 18 s on 16 vCPUs (AMD EPYC).", "r²SCAN DFPT permittivity and Born charges with their ground state (11 atoms, 80 k-points, further k-points of its own for the field's response): 11 s on 16 vCPUs (Intel Xeon).", "Together these used 7.7 vCPU-minutes."]}}